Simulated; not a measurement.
{"formula": "Ga4AsP3", "space_group": "P-43m", "property": "dielectric response", "method": {"name": "r²SCAN perturbation theory, at 0 K", "program": "dft", "known_error": "In our tests against measurements, in r²SCAN, electronic permittivities of main-group and closed-shell compounds were typically 4% too high (65 crystals), and static ones under 20 were 4% off (85, mostly measured at room temperature)."}, "notes": ["The indices and the reflectance, at normal incidence, hold well below the gap and above the vibrations, and the polarisability is by Clausius and Mossotti's relation.", "Tensors have x along a and y in the plane of a and b, and a Born tensor is that of the atom at its site's listed position, with a row for each direction of the field.", "The listed frequencies are harmonic, at Γ and transverse, with each degenerate set given once. Stability away from Γ wasn't calculated.", "The static permittivity is for a cell that keeps its shape, so it leaves out any part from a piezoelectric strain.", "The remaining notes are on the crystal's structure and ground state.", "The gap in r²SCAN is typically 20 to 30% too narrow, by our tests."], "caution": "Some of these results are doubtful; see the notes after them.", "values": {"static_permittivity": 11.8, "electronic_permittivity": 9.82, "ionic_permittivity": 2.02, "refractive_index": 3.13, "principal_refractive_indices": [3.133, 3.133, 3.133], "birefringence": 0.0, "reflectance_below_the_gap": 0.266, "electronic_polarisability_Å3_per_formula_unit": 29.7, "static_permittivity_tensor": [[11.8, 0, 0], [0, 11.8, 0], [0, 0, 11.8]], "electronic_permittivity_tensor": [[9.82, 0, 0], [0, 9.82, 0], [0, 0, 9.82]], "born_charges_e": [{"site": "Ga", "mean": 2.15, "tensor": [[2.15, 0.01, 0.01], [0.01, 2.15, 0.01], [0.01, 0.01, 2.15]]}, {"site": "As", "mean": -1.93}, {"site": "P", "mean": -2.22, "tensor": [[-2.3, 0, 0], [0, -2.18, 0], [0, 0, -2.18]]}], "infrared_active_frequencies_cm-1": [97, 262, 353, 358], "permittivity_that_each_adds": [0.0, 0.35, 1.47, 0.2], "other_optical_frequencies_cm-1": [106, 246, 251, 350], "highest_polar_longitudinal_frequency_cm-1": 384}, "structure": {"cell": {"a": 5.505}, "sites": [["Ga", "4e", 0.2542, 0.2542, 0.2542], ["As", "1a", 0, 0, 0], ["P", "3c", 0, 0.5, 0.5]], "relaxed_in": "r²SCAN", "starting_structure": "an ordered model of a disordered alloy, made by putting other elements into a structure from the Materials Project or the Crystallography Open Database and relaxing it with the learned potential PET-OMat"}, "ground_state": {"method": "r²SCAN", "program": "dft", "energy_above_hull_meV_per_atom": 6, "magnetic_order": "none"}, "notes_on_the_results": {"notes": ["The k-mesh may be coarse for the vibrations. It wasn't refined further, since a small error in their forces would change the static permittivity by under 4%.", "Of the 2.02 that the ions add to the mean permittivity, 1.47 comes from the vibration at 353 cm⁻¹ (kinetic energy 73% P and 27% Ga), 0.35 from that at 262 cm⁻¹ (62% As and 36% Ga) and 0.20 from that at 358 cm⁻¹ (94% P). The polar vibrations' mean frequency, weighted by what each adds and taken over inverse squares, is 331 cm⁻¹.", "The lowest optical vibration's kinetic energy is 69% Ga and 21% As, and the highest one's 94% P."]}, "run_times": {"this_property": ["r²SCAN DFPT Γ-point phonons, permittivity and Born charges with their ground state (8 atoms, 5×5×5 k-mesh, 7×7×7 k-mesh for the density and further k-points of its own for the field's response): 32 s on 16 vCPUs (AMD EPYC)."]}}